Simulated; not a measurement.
{"formula": "Sr2(CN2)I2", "space_group": "C2/m", "property": "one free layer's structure and bands, and the energy to peel it off the crystal", "method": {"name": "r²SCAN+rVV10, with HSE06 for the gap that is marked so", "program": "our DFT code", "known_error": "In our tests its exfoliation energies lay within the wide scatter of measurements for three crystals and 35% under the one measurement for a fourth, the gaps of 11 monolayers were on average a fifth narrower than tunnelling spectra give on a substrate (which itself narrows them), and the ionisation energies of three dichalcogenides were within 0.15 eV of the usual values on a substrate, so that with the narrow gaps their affinities came out 0.4 to 0.6 eV too large, while wide-gap BN's ionisation energy was 1.5 eV too small. Those tests were all without HSE06."}, "notes": ["Energies are for each Å² that the layer has in the crystal.", "Here k is in the reciprocal vectors of the layer's cell.", "The layer's other figures leave out spin–orbit coupling.", "The shortest contact between the crystal's layers is I–I.", "The layer was relaxed with about 14 Å of vacuum between its images, keeping its symmetry, and wasn't tested for distortions or unstable vibrations. Its cell is converged to about 0.3% by its stress, with any steps made between relaxations in fixed cells.", "The space group and the ground state are the bulk crystal's, as are the sizes of the errors in the later notes, though their warnings about the method hold for the layer too.", "The remaining notes are on the crystal's structure and ground state.", "The gap in r²SCAN+rVV10 is typically 20 to 30% too narrow, by our tests.", "With spin–orbit coupling a gap in r²SCAN+rVV10 is usually too narrow, so it needn't be nearer the real one than the gap without."], "caution": "Some of these results are doubtful; see the notes after them.", "values": {"exfoliation_energy_meV_per_Å2": 11.3, "exfoliation_energy_meV_per_atom": 35, "layer_band_gap_eV": 4.66, "layer_gap_is_direct": null, "layer_least_direct_gap_eV": 4.72, "layer_least_direct_gap_at": "k = (0, 0.5)", "layer_band_gap_hse06_eV": 5.2, "layer_band_gap_with_spin_orbit_eV": 4.55, "layer_ionisation_energy_eV": 6.88, "layer_electron_affinity_eV": 2.21, "layer_magnetic_order": "none", "layer_thickness_between_outermost_nuclei_Å": 6.42, "layer_strain_when_freed_percent": {"least": -3.1, "greatest": -0.8}, "layer_spacing_in_the_crystal_Å": 8.88, "shortest_contact_between_layers_Å": 4.03}, "structure": {"free_layer": {"layer_group_in_its_standard_setting": "c2/m11", "cell": {"a": 4.33, "b": 5.263, "gamma": 114.29}, "columns": ["element", "x", "y", "height_Å"], "atoms": [["Sr", 0.7023, 0.4045, -1.621], ["Sr", 0.2977, 0.5955, 1.621], ["C", 0.0, 0.0, 0.0], ["N", 0.1226, 0.2453, -0.359], ["N", 0.8774, 0.7547, 0.359], ["I", 0.4015, 0.803, -3.209], ["I", 0.5985, 0.197, 3.209]], "relaxed_in": "r²SCAN+rVV10"}, "bulk_crystal": {"cell": {"a": 9.897, "b": 4.367, "c": 8.925, "beta": 95.8}, "sites": [["Sr", "4i", 0.3166, 0, 0.1774], ["C", "2a", 0, 0, 0], ["N", "4i", 0.1164, 0, 0.9626], ["I", "4i", 0.3705, 0, 0.6606]], "relaxed_in": "r²SCAN+rVV10", "starting_structure": "a calculated one from the Open Quantum Materials Database"}}, "ground_state": {"method": "r²SCAN+rVV10", "program": "our DFT code", "energy_above_hull_meV_per_atom": 0, "magnetic_order": "none"}, "repeats": [{"of": "the peeling of one layer", "report": ["Where the record gives no value, any figure that this repeat has for it isn't a value either.", "VASP repeated the free layer in r²SCAN+rVV10, with its atoms where our DFT code left them, and our DFT code's figures are in brackets: its gap is 4.66 eV (4.66), its least direct gap is 0.06 eV more than that (0.06), its highest filled level lies 6.87 eV below the vacuum's (6.88), its lowest empty one 2.21 eV (2.21) and the exfoliation energy is 10.6 meV/Å² (11.3). The band edges were looked for on a mesh, at the special points and where our DFT code has them, in the cell that it finds for the bands, with no further search."]}], "notes_on_the_results": {"notes": ["The layer's gap comes out indirect, with its valence top at a point near k = (0, 0.36) and its conduction bottom at Γ, but by under 0.1 eV, too little for the method to settle.", "In HSE06, by our DFT code, at the same positions and without spin–orbit coupling, the layer's gap is 5.20 eV, direct or nearly so. The crystal's gap in HSE06 is 5.00 eV.", "In our DFT code's r²SCAN+rVV10, the layer's gap is 4.55 eV with spin–orbit coupling and 4.66 eV without."]}, "run_times": {"this_property": ["Our DFT code, r²SCAN+rVV10 single point, 11 runs (7 atoms): from 7 s to 12 s (both of those: 108 k-points) on 4 vCPUs (AMD EPYC), summing to 96 s.", "Our DFT code, r²SCAN+rVV10 relaxation in a fixed cell, 5 runs (7 atoms, 36 k-points, cell with vacuum): from 7 s (6 steps) to 11 s (5 steps) on 16 vCPUs (AMD EPYC), summing to 43 s.", "Our DFT code, r²SCAN+rVV10 single point with band energies, 2 runs (7 atoms, bands at 56 k-points, cell with vacuum): 9 s (36 k-points) and 9 s (24 k-points) on 16 vCPUs (AMD EPYC).", "Our DFT code, r²SCAN+rVV10 single point with band energies, 2 runs (7 atoms, bands at 33 k-points, cell with vacuum): 16 s (24 k-points) and 18 s (36 k-points) on 4 vCPUs (AMD EPYC).", "Our DFT code, HSE06 single point with band energies, 2 runs (7 atoms): 10 s (30 k-points, bands at 4 k-points) and 12 s (15 k-points, bands at 5 k-points, cell with vacuum) on 16 vCPUs (AMD EPYC).", "Our DFT code, r²SCAN+rVV10+SOC single point with band energies, 2 runs (7 atoms, 25 k-points, cell with vacuum): 10 s (bands at 12 k-points) and 10 s (with a search for the band edges over many further k-points) on 16 vCPUs (AMD EPYC).", "Together these used 36 vCPU-minutes."]}}